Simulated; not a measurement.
{"fragment": "BI3", "formula": "BI3", "face": "Mo(321)", "about": "Part of a network of reactions for the thermal atomic layer deposition of Mo on itself. The slab was cut from the crystal at rev-vdW-DF2's lattice (a = 3.149 Å), and is 8.2 Å thick, with its lowest 45% of atoms held. It has narrow (110) terraces, between close-packed steps. In rev-vdW-DF2's tests of this slab with Cl, CO and an adatom, a finer k-mesh than the energies' moved an energy of adsorption by up to 0.02 eV (0.9%), a wider cell (where the site was the same) by 0.010 eV (0.5%), and more held layers by 0.007 eV (0.4%), where the percentages are of those energies' mean size.", "method": "Plane-wave PAW DFT. rev-vdW-DF2 made the structures and vibrations, from starts that learned potentials proposed, and r²SCAN+rVV10, optB88-vdW and RPBE are single points on those structures. optB88-vdW is close kin to rev-vdW-DF2, so their agreement shows little, and RPBE has no dispersion, so it binds large fragments too weakly. A star marks what is adsorbed. Each fragment is alone in its cell on a clean face, where a film that grows is crowded and rough. Energies are electronic, with no zero-point energy unless they say so. The slab is Mo66, with its lowest 30 atoms held, in a cell of 1.11 nm² by 27.5 Å, with a dipole correction. Its k-mesh is 2×2 shifted for structures and 3×3 for energies, which are extrapolated from a Gaussian smearing of 0.2 eV. Each energy had a search for lower electronic states. rev-vdW-DF2's also tested for a magnet, and the other methods have spin only where it found one. Free molecules and solids were relaxed in rev-vdW-DF2 too, in cells and meshes of their own, and each method has one cutoff for them and the slab. Atoms count as bonded within 1.22 times the sum of their covalent radii plus 0.1 Å, and hollows of different stacking aren't told apart. Wavenumbers are with the slab held still, so by the reduced mass the stretch of a bond to one of its atoms is too low, by up to about half where that atom is much the lighter.", "search": "The learned potential PET-MAD relaxed 112 starts, which were made by docking it at random sites. It then tried 64 changes to the lowest. Another learned potential relaxed 144 more starts. DFT relaxed 5 of the proposed structures.", "known_errors": ["Against 9 binding energies of H, O and small molecules on Ru, Rh and Ir, derived from measurements, the mean absolute error was 0.33 eV (29% of the mean size) in rev-vdW-DF2, 0.49 (43%) in r²SCAN+rVV10, 0.33 (29%) in optB88-vdW and 0.29 (25%) in RPBE. In rev-vdW-DF2, all of them were too strong. RPBE's error is mostly that of NH₃ and two alkanes, which it binds too weakly or not at all. In rev-vdW-DF2, 7 differences between them of over 0.2 eV (0.61 on average) were 25% off, and 100% had the right sign. So rev-vdW-DF2 missed our pass mark (0.2 eV and 25%, with differences under 50% off and 85% right in sign). Trends between faces are barely tested. No measured case had a halogen, a precursor or a large ligand, or was on Mo or a compound.", "A random 75 early fragments were searched again, about three times as hard and from another seed. In rev-vdW-DF2 that found a state over 0.1 eV lower (3% of a mean formation energy) in 6 of them, by at most 0.8 eV. The larger ones among them had had about 50 to 65 starts on PET-MAD, where later ones have 112."], "first_starts_that_became_something_else_on_PET-MAD": {"B* + 3 I*": 96, "BI* + 2 I*": 9}, "adsorption_energy_eV": {"reaction": "BI3(g) → BI3*", "rev-vdW-DF2": -2.33, "r²SCAN+rVV10": -2.68, "optB88-vdW": -2.3, "RPBE": -0.75, "range": "1.93 eV, 96% of their mean size (0.38 eV without RPBE)", "signs": "agree"}, "formation_energy_eV": {"reaction": "3 HI(g) + BH3(g) → BI3* + 3 H2(g)", "rev-vdW-DF2": -4.03, "r²SCAN+rVV10": -4.36, "optB88-vdW": -3.99, "RPBE": -2.21, "range": "2.15 eV, 59% of their mean size (0.37 eV without RPBE)", "signs": "agree"}, "desorption": {"about": "Whole, by detailed balance with an ideal gas, assuming that every collision sticks with no barrier, on 15 sites a nm². It may react sooner. The adsorbate's atoms vibrate harmonically on a rigid slab, with imaginary modes and those under 50 cm⁻¹ raised to that, which understates the entropy of what is loosely bound.", "°C": [200, 300, 400], "rev-vdW-DF2_zero_point_change_on_adsorbing_eV": -0.04, "free_energy_of_adsorption_at_10_Pa_eV": {"rev-vdW-DF2": [-1.12, -0.87, -0.63], "r²SCAN+rVV10": [-1.47, -1.22, -0.98], "optB88-vdW": [-1.08, -0.84, -0.6], "RPBE": [0.47, 0.71, 0.95]}, "log10_rate_constant_per_s": {"rev-vdW-DF2": [-8.3, -4.1, -1.2], "r²SCAN+rVV10": [-12.0, -7.2, -3.8], "optB88-vdW": [-7.9, -3.8, -1.0], "RPBE": [8.6, 9.8, 10.7], "range": [20.6, 17.0, 14.5], "range_without_RPBE": [4.1, 3.4, 2.8]}}, "in_rev-vdW-DF2": {"bonded": "I to 3 Mo (×2); I to 2 Mo", "bonds_to_the_slab_Å": {"I1–Mo(s)": [2.9, 2.91, 2.99], "I3–Mo(s)": [2.9, 2.95, 3.08], "I4–Mo(s)": [2.81, 2.89]}, "own_bonds_Å": {"I1–B2": 2.69, "B2–I3": 2.52, "B2–I4": 2.52}, "bader_charge_e": -0.88, "bader_charges_e": {"I1": -0.3, "B2": 0.06, "I3": -0.32, "I4": -0.31}, "work_function_eV": {"clean": 4.45, "with_it": 4.34}, "d_band_centre_of_the_bonded_atoms_when_clean_eV": -0.18, "largest_move_of_a_slab_atom_Å": 0.09, "wavenumbers_cm-1": "32 40 52 59 68 82 86 95 110 191 235 265", "structure_Å": "I1 0.00 0.00 1.45; B2 1.72 -1.46 2.93; I3 3.97 -1.09 1.84; I4 1.25 -3.89 2.47; Mo(s) 0.00 -0.72 -1.45; Mo(s) 0.95 1.74 -0.68; Mo(s) -2.02 -1.51 0.04; Mo(s) 3.00 -0.14 -0.77; Mo(s) 4.95 -2.08 -0.70; Mo(s) 5.93 0.38 -0.01; Mo(s) 1.99 -5.27 0.05; Mo(s) -0.07 -3.39 0.04"}, "doubts": ["Some of these results are doubtful; see the notes after them."], "notes_on_the_results": {"doubts": ["In DFT 4 of its 5 starts didn't stay whole, and the lowest of those became B* + 3 I*, so this minimum may be a high and short-lived one, whose energy is no guide to how strongly the face binds it."]}, "run_times": ["a search for a fragment's poses with the learned potential PET-MAD (70 atoms): 722 s on 16 vCPUs (Intel Xeon).", "relaxations with a learned potential, and not DFT (70 atoms): 35 s on one shared H100.", "rev-vdW-DF2 relaxation of a slab, 6 runs (66 to 70 atoms): 29 to 1,513 s each on 16 vCPUs (AMD EPYC, Intel Xeon).", "rev-vdW-DF2 single point on a slab, with a search for lower electronic states, 3 runs (66 to 70 atoms): 27 to 413 s each on 16 vCPUs (AMD EPYC).", "r²SCAN+rVV10 single point on a slab, with a search for lower electronic states, 2 runs (66 to 70 atoms): 184 to 185 s each on 16 vCPUs (AMD EPYC).", "optB88-vdW single point on a slab, with a search for lower electronic states, 2 runs (66 to 70 atoms): 40 to 266 s each on 16 vCPUs (AMD EPYC, Intel Xeon).", "RPBE single point on a slab, with a search for lower electronic states, 2 runs (66 to 70 atoms): 35 to 157 s each on 16 vCPUs (AMD EPYC, Intel Xeon).", "rev-vdW-DF2 force constants of an adsorbate by finite differences in the DFT code (70 atoms): 302 s on 16 vCPUs (AMD EPYC)."]}